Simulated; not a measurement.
{"material": "amorphous Al₆₂Si₃₈ oxide", "nominal_atomic_percent": {"Al": 23.05, "O": 62.83, "Si": 14.13}, "how_its_cells_were_made": "The learned potential PET-MAD-S 1.6 cooled 6 melts of about 100 atoms (starting temperature 3500 to 4000 K) at 78 to 89 K/ps, with its pressure corrected to DFT's, to 45% of their starting temperature, and then to 300 K in a few ps. VASP, in r²SCAN+rVV10 without spin, then relaxed each glass's atoms and volume at 0 K. Springs kept the hot anions from pairing. So fast a quench leaves more disorder than a real glass has, and the composition may really crystallise or unmix.", "cell": "Number 5 of 6. One cell's values scatter about the glass's.", "atoms_in_the_cell": {"Al": 22, "O": 61, "Si": 14}, "structure": {"method": "A learned potential's quench, last relaxed in r²SCAN+rVV10 by our DFT code.", "cubic_cell_side_angstrom": 10.491, "positions_angstrom": {"Al": [[2.75, 4.3, 5.33], [3.84, 3.89, 0.65], [9.92, 5.98, 1.23], [1.27, 1.79, 1.12], [8.15, 2.09, 7.75], [0.83, 2.46, 4.15], [9.86, 0.29, 6.04], [5.2, 4.71, 6.72], [1.76, 10.46, 3.73], [7.1, 9.23, 5.32], [5.44, 3.63, 3.55], [7.99, 0.04, 1.46], [0.77, 2.68, 7.37], [6.27, 6.76, 4.78], [6.46, 0.0, 9.74], [9.42, 8.79, 10.34], [10.36, 5.79, 9.09], [0.68, 8.11, 5.46], [7.85, 4.11, 5.27], [7.42, 6.88, 7.71], [2.61, 1.77, 9.36], [5.12, 1.33, 2.0]], "O": [[0.74, 6.54, 6.19], [5.62, 9.87, 4.74], [9.88, 4.68, 10.45], [0.44, 9.42, 6.71], [9.82, 1.59, 7.26], [2.0, 0.49, 0.12], [3.95, 4.7, 9.62], [9.15, 6.4, 7.78], [3.48, 5.28, 1.82], [6.09, 5.7, 8.14], [2.09, 3.29, 8.45], [9.16, 5.22, 5.29], [9.94, 8.26, 4.23], [5.69, 5.66, 3.19], [8.34, 2.94, 9.24], [2.48, 2.87, 0.44], [10.23, 2.06, 0.4], [4.98, 3.14, 1.77], [4.26, 7.22, 8.88], [1.61, 5.87, 8.99], [7.04, 7.56, 9.3], [1.46, 3.11, 5.77], [6.38, 0.64, 0.96], [9.89, 7.1, 10.35], [4.03, 7.65, 2.73], [8.31, 1.12, 2.74], [8.28, 10.28, 5.88], [1.63, 9.45, 2.28], [4.45, 3.98, 5.0], [1.57, 0.98, 8.08], [0.46, 0.73, 4.77], [2.22, 8.54, 4.68], [3.35, 5.02, 6.99], [5.5, 6.43, 0.61], [10.4, 4.36, 7.59], [4.64, 7.25, 5.24], [7.33, 8.04, 3.85], [9.78, 3.12, 3.65], [7.24, 3.5, 3.7], [2.62, 9.13, 8.19], [7.01, 7.75, 6.27], [4.76, 1.12, 6.46], [0.13, 9.45, 9.29], [3.17, 0.5, 4.57], [3.08, 8.59, 0.23], [1.46, 1.52, 2.77], [2.61, 6.04, 4.21], [3.92, 0.15, 1.79], [6.71, 1.07, 8.31], [4.3, 1.56, 9.13], [5.47, 3.31, 7.65], [2.04, 3.84, 3.58], [6.56, 5.26, 5.67], [8.89, 8.99, 1.81], [8.24, 3.39, 1.4], [0.95, 5.8, 2.0], [8.14, 10.03, 10.21], [8.83, 6.47, 2.44], [7.72, 2.81, 6.29], [5.3, 1.73, 3.75], [5.09, 9.56, 9.34]], "Si": [[9.15, 3.2, 0.07], [10.01, 5.57, 6.56], [4.79, 6.37, 2.05], [3.42, 7.53, 4.28], [4.7, 0.67, 4.91], [2.69, 9.85, 1.15], [3.76, 8.69, 9.25], [8.45, 2.71, 2.87], [5.25, 1.78, 7.84], [2.74, 4.83, 8.54], [2.13, 5.25, 2.84], [5.67, 6.65, 9.45], [8.82, 7.91, 3.12], [1.17, 9.86, 8.16]]}}, "density": {"method": "The volume that VASP's r²SCAN+rVV10 gave after the learned potential's quench.", "known_error": "It was 4% from the measured density (root mean square) in 45 oxide glasses and dense films.", "g_per_cm3": 2.82}, "thermal_conductivity": {"method": "Calculated by the harmonic theory of Allen and Feldman, in r²SCAN+rVV10 without spin, by our plane-wave PAW DFT code. That relaxed the cell's atoms again at its volume, to 0.003 eV/Å, and found its force constants by perturbation theory, at 500 eV and Γ. They were interpolated to 4×4×4 wavevectors, with the long-ranged forces of the Born charges. A mode's diffusivity sums its couplings to the others by the heat flux, and we gave that sum's delta function a Gaussian's standard deviation of 1.5 meV, which is four spacings of the lower half of the modes. The modes have Bose–Einstein statistics, and the structure is frozen at every temperature. Anharmonicity, the long free paths of sound waves, any electrons' heat and a film's interfaces are left out.", "known_error": "It usually reads low, and it failed its check on films. For about 55 bulk oxide glasses at room temperature, it gave a median 0.8 of the measured value, and 0.65 to 1.1 for eight in ten. About a quarter of those were measured as diffusivities, which we multiplied by our own heat capacities. For 19 oxide and nitride films the median was 0.8 too, but that range was 0.5 to 1.6, and it predicted the changes between one laboratory's films no better than assuming none. In–Zn and In–Ga–Zn oxides read 0.45 to 0.75, and no oxide of Hf or Zr could be checked. Other temperatures are nearly unchecked, and the cold values can be much lower still, as Si₃N₄'s was at 100 K.", "at_300_k_w_per_m_k": 1.22, "along_x_y_and_z_at_300_k_w_per_m_k": [1.25, 1.03, 1.4], "by_temperature_w_per_m_k": {"100 K": 0.535, "150 K": 0.796, "200 K": 0.986, "250 K": 1.12, "300 K": 1.22, "400 K": 1.36, "500 K": 1.43, "600 K": 1.48}}, "dielectric_response": {"method": "Perturbation theory in r²SCAN+rVV10 by our DFT code, on a shifted 2×2×2 mesh, with the ions' part from the harmonic modes at Γ. One soft mode can dominate that part in a cell.", "known_error": "These weren't themselves checked against measurements. In 356 oxide cells both constants were a median 2% above those of a method in VASP, whose static constant erred by about 25% against measured oxides. That one was 1.6 to 1.8 times too high for five of nine films with much La or Zr, and only 0.4 to 0.6 of the four highest measured constants, those of Nb₂O₅, SrTa₂O₆, LaLuO₃ and a bismuth borate.", "electronic_dielectric_constant": 2.58, "static_dielectric_constant": 6.52, "mean_born_charges_e": {"Al": 2.78, "O": -1.73, "Si": 3.18}}, "run_times": ["r²SCAN+rVV10 relaxation, perturbation theory with a field and Allen–Feldman sums in our DFT code (97 atoms): 290 s on 16 vCPUs (AMD EPYC)."]}